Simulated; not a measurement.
{"formula": "HfTi2Bi", "space_group": "P4/mmm", "property": "relaxed structure and formation energy", "method": {"name": "r²SCAN", "program": "dft", "known_error": "On compounds other than oxides and halides in our tests, it missed measured formation enthalpies by 0.06 eV per atom and volumes by 1.6% on average. Its competing phases and elements may have used any of our builds. Put on one zero, their energies agreed within 0.13 meV per atom in nine of ten, but about one magnetic run in fifty ended in another state."}, "notes": ["A learned potential took the relaxation's first steps, and DFT finished it. No distortion of lower symmetry was looked for, except any that an order of spins or orbitals brings, so the crystal may be unstable against one.", "The values with spin–orbit coupling rest on a further run, with no atom moved and the spins started along c. All the others leave it out. In our tests on four compounds of Pb, formation energies lay 0.12 eV per atom below measured enthalpies on average without the coupling, and 0.03 below with it.", "The hull is built from a list of measured and predicted phases of these elements, in the same method. Most of those were relaxed by a learned potential and then loosely by DFT, which in a few left the potential's cell as it was.", "In our tests the cohesive energies of 22 transition metals missed by 0.4 eV per atom on average, and a compound carries its elements' errors in proportion.", "Without spin–orbit coupling, which lowers free atoms of Tl, Pb, Bi and Po, the cohesive energy is too high.", "The states at the Fermi level are averaged over about 0.1 eV.", "The formation energy is relative to hcp Hf, ω-Ti (lower in r²SCAN than its usual form) and rhombohedral Bi.", "Our list of phases has no other structure of this formula, so none was compared.", "r²SCAN can give a metal moments that are too large, or that the real one lacks, and can choose the wrong order."], "values": {"formation_energy_eV_per_atom": -0.124, "energy_above_hull_meV_per_atom": 63, "cohesive_energy_eV_per_atom": 4.63, "band_gap_eV": 0.0, "states_at_fermi_level_per_eV_per_atom": 0.95, "unenhanced_sommerfeld_coefficient_mJ_per_K2_per_mol_of_atoms": 2.25, "density_g_per_cm3": 10.02, "volume_Å3_per_atom": 20.02, "magnetic_order": "antiferromagnetic", "kind_of_order_is_decided_in_this_method": true, "net_moment_μB_per_formula_unit": 0.0, "formation_energy_with_spin_orbit_eV_per_atom": -0.09, "band_gap_with_spin_orbit_eV": 0.0, "states_at_fermi_level_with_spin_orbit_per_eV_per_atom": 0.97, "dimensions_of_bonding": 3, "is_polar": false, "nearest_neighbours_Å": {"Hf–Ti": 2.98, "Ti–Bi": 2.98}, "neighbours": {"Hf": "8 Ti at 2.98 Å and 4 Bi at 3.24 Å [cuboctahedron]", "Ti": "4 Hf at 2.98 Å, 4 Bi at 2.98 Å and 4 Ti at 3.24 Å [cuboctahedron]", "Bi": "8 Ti at 2.98 Å and 4 Hf at 3.24 Å [cuboctahedron]"}, "shortest_distances_of_other_pairs_Å": {"Hf–Hf": 3.82, "Bi–Bi": 3.82}, "lowest_mixture_of_other_formulas": [{"formula": "Ti2Bi", "space_group": "I4/mmm", "share_of_atoms": 0.75, "formation_energy_eV_per_atom": -0.248, "structure_is_from": "the Materials Project"}, {"formula": "Hf", "share_of_atoms": 0.25}], "energy_above_that_mixture_meV_per_atom": 63}, "structure": {"cell": {"a": 4.579, "c": 3.819}, "sites": [["Hf", "1a", 0, 0, 0], ["Ti", "2e", 0, 0.5, 0.5], ["Bi", "1c", 0.5, 0.5, 0]], "relaxed_in": "r²SCAN", "before_relaxation": {"source": "a calculated one from the Alexandria database", "space_group": "P4/mmm", "cell": {"a": 4.494, "c": 3.952}, "sites": [["Hf", "1a", 0, 0, 0], ["Ti", "2e", 0, 0.5, 0.5], ["Bi", "1c", 0.5, 0.5, 0]]}}, "run_times": {"relaxation_and_ground_state": ["The learned potential PET-MAD, first guess at the structure, which DFT may not use (4 atoms): 7 s on 4 vCPUs (AMD EPYC).", "r²SCAN single point, 20 runs: from 6 s (4 atoms, 108 k-points, spin-polarised) to 37 s (8 atoms, 576 k-points, spin-polarised) on 4 vCPUs (Intel Xeon), summing to 4.6 min.", "r²SCAN single point, 2 runs (8 atoms, 288 k-points, spin-polarised, light settings): 9 to 10 s each on 16 vCPUs (Intel Xeon).", "r²SCAN relaxation, 2 runs (4 atoms, spin-polarised, 5 steps): 21 s (490 k-points) and 22 s (448 k-points) on 4 vCPUs (Intel Xeon).", "r²SCAN relaxation, 3 runs (spin-polarised): from 16 s (8 atoms, 294 k-points, 5 steps) to 33 s (4 atoms, 2,662 k-points, 4 steps) on 16 vCPUs (Intel Xeon), summing to 69 s.", "r²SCAN single point with band energies (8 atoms, 576 k-points, bands at 138 k-points, spin-polarised): 20 s on 16 vCPUs (Intel Xeon).", "r²SCAN single point with density of states (8 atoms, 128 k-points, 1,024-point k-mesh for the density of states, spin-polarised): 10 s on 16 vCPUs (Intel Xeon).", "r²SCAN+SOC single point with density of states (8 atoms, 128 k-points, 1,024-point k-mesh for the density of states): 33 s on 16 vCPUs (Intel Xeon).", "Together these used 62 vCPU-minutes."]}}